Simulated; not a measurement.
{"formula": "Mn2F7", "space_group": "C2/c", "property": "magnetic ground state among collinear orders", "method": {"name": "r²SCAN+U+rVV10 (U = 1.7 eV on Mn)", "program": "dft", "known_error": "On oxides and halides with a U in our tests, it told rightly whether a magnet has a net moment or is an antiferromagnet in 158 of 184, missed measured ordered moments by 0.3 μB on average, and gave an order to 10 of 11 that really have none. Its competing phases and elements may have used any of our builds. Put on one zero, their energies agreed within 0.13 meV per atom in nine of ten, but about one magnetic run in fifty ended in another state."}, "notes": ["The moments are spins alone, and a site's is that within a sphere whose radius is about 0.4 of its atom's shortest bond.", "A label such as F4 counts that element's sites, in the structure's order.", "In our tests on five chlorides and bromides, the gap in r²SCAN with a U was up to 1.5 eV too narrow. We have tested no fluoride, whose gap may be several eV too narrow."], "caution": "Some of these results are doubtful; see the notes after them.", "structure": {"cell": {"a": 5.066, "b": 9.353, "c": 9.627, "beta": 100.88}, "sites": [["Mn", "8f", 0.2188, 0.0302, 0.4214], ["F", "4e", 0, 0.9671, 0.25], ["F", "8f", 0.0233, 0.4247, 0.4011], ["F", "8f", 0.0836, 0.1195, 0.0221], ["F", "8f", 0.1891, 0.3201, 0.6613]], "relaxed_in": "r²SCAN+U+rVV10 (U = 1.7 eV on Mn)", "starting_structure": "a calculated one from the Materials Project"}, "values": {"magnetic_order": "antiferromagnetic", "kind_of_order_is_decided_in_this_method": false, "net_moment_μB_per_formula_unit": 0.0, "site_moments_μB": {"Mn": [2.83, -2.83], "F4": [0.04, -0.04]}, "list_of_orders": [{"order": "the ground state's order (spins opposed in all of the Mn–Mn pairs at 2.96 Å, none at 3.02 Å, none at 3.61 Å and half at 4.37 Å)", "energy_meV_per_magnetic_atom": -0.6}, {"order": "parallel spins", "energy_meV_per_magnetic_atom": 0}, {"order": "spins opposed in none of the Mn–Mn pairs at 2.96 Å, none at 3.02 Å, none at 3.61 Å and all at 4.37 Å", "energy_meV_per_magnetic_atom": 0.6}, {"order": "spins opposed in half of the Mn–Mn pairs at 2.96 Å, half at 3.02 Å, none at 3.61 Å and all at 4.37 Å", "energy_meV_per_magnetic_atom": 11.7}, {"order": "spins opposed in all of the Mn–Mn pairs at 2.96 Å, none at 3.02 Å, all at 3.61 Å and half at 4.37 Å", "energy_meV_per_magnetic_atom": 65}]}, "ground_state": {"method": "r²SCAN+U+rVV10", "program": "dft", "energy_above_hull_meV_per_atom": 75}, "notes_on_the_results": {"notes": ["By their coarse meshes of k-points, the list's energies can be several meV off.", "Another structure of this formula, one from the Materials Project in space group P2_1, lies 50 meV per atom below the crystal.", "The magnetic order is undecided, since the lowest states are too close to rank with confidence. One of them has a net moment of 7.0 μB per formula unit, and the values are for another. Spins are opposed in all of the Mn–Mn pairs at 2.97 Å and in none at 3.02 Å. The pairs that F bridges at over 140° are Mn–F–Mn at 3.61 Å (144°), all parallel.", "This is the lowest state found from 15 collinear starts. The list's distances and energies, per Mn, are from rougher runs with fewer k-points, on the structure relaxed from parallel spins. With the two compared states relaxed and with the full k-points, this state lies 0.7 meV per Mn below parallel spins. The gap depends on the order: in r²SCAN+U+rVV10 and on the same k-points, another state, with a net moment of 7.0 μB per formula unit, has a gap that is 0.06 eV narrower. The list leaves out further states, from +21 up.", "The electrons with a U may settle in several states, and this is the lowest that a search found in this cell."]}}